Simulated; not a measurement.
{"step": "N2H4* → NH2NH* + H*", "covered_by": "PhEt*, 2 in the cell, or 1.1 a nm²", "abbreviations": {"PhEt": "ethylbenzene, C8H10"}, "face": "Mo(110)", "about": "Part of a network of reactions for the thermal atomic layer deposition of Mo on itself. The slab was cut from the crystal at rev-vdW-DF2's lattice (a = 3.149 Å), and is 6.7 Å thick, with its lowest 50% of atoms held. In rev-vdW-DF2's tests of this slab with Cl, CO and an adatom, a finer k-mesh than the energies' moved an energy of adsorption by up to 0.03 eV (1.5%), a wider cell (where the site was the same) by 0.02 eV (0.8%), and more held layers by 0.02 eV (0.9%), where the percentages are of those energies' mean size. ", "method": "Plane-wave PAW DFT in our DFT code. rev-vdW-DF2 made the structures and vibrations, from starts that learned potentials proposed, and r²SCAN+rVV10, optB88-vdW and RPBE are single points on those structures. optB88-vdW is close kin to rev-vdW-DF2, so their agreement shows little. RPBE has no dispersion, so it binds large fragments too weakly, to the slab and to each other. A star marks what is adsorbed. Energies are electronic, with no zero-point energy unless they say so. PET-MAD ran with D3 dispersion. The slab is Mo100, with its lowest 50 atoms held, in a cell of 1.75 nm² by 25 Å, with a dipole correction. Its k-mesh is 2×2 shifted for structures and 3×3 for energies, which are extrapolated from a Gaussian smearing of 0.2 eV. Each energy had a search for lower electronic states. rev-vdW-DF2's also tested for a magnet, and the other methods have spin only where it found one. In a bond or a structure the slab's atoms are marked (s) and the layer's (l), and z is from the slab's highest atom under the layer alone. Atoms count as bonded within 1.22 times the sum of their covalent radii plus 0.1 Å, and hollows of different stacking aren't told apart. Wavenumbers are with the slab held still, so by the reduced mass the stretch of a bond to one of its atoms is too low, by up to about half where that atom is much the lighter. The layer is held still too, so the stretch of a heavy atom's bond to one of its light atoms can be several times too low. The layer's copies are spectators, and whatever the equation names is added to them. Every structure has that same count, which stay whole on the slab but are arranged anew, and its energy is taken against the layer alone, as its own search arranged it, which needn't be the lowest way. What is added can squeeze the spectators into the rest of a small cell, which can cost more than on a wide face at this coverage. Only a metal atom that is added, bare or in a complex, may bond to spectators, and not if one of its ligands is their like. Any other bond to one counts as another species, and so as another step. Whether such a layer would form, or last at a process's temperature, isn't tested here. Each reactant and product is at its lowest found, in a cell of its own with the whole layer.", "the_layer_alone_in_rev-vdW-DF2": {"copies_by_their_bonds": {"C to 1 Mo (×3); C to 2 Mo (×2); C to 3 Mo": 2}}, "search": "The learned potential PET-MAD began 18 scans and 40 guesses with the bonds half made, tried tops in 112 further arrangements of the spectators, and refined the lowest. DFT tried 3 of its lowest paths, and a lower one may exist. Moves between sites, of the spectators too, are taken to be faster than the step.", "known_errors": ["Against 15 barriers of small molecules on Ru, Rh, Ir and NiAl, derived from measurements (three are those of functionals that match molecular beams, one of them RPBE), the mean absolute error was 0.41 eV (46% of the mean size) in rev-vdW-DF2, 0.50 (55%) in r²SCAN+rVV10, 0.35 (39%) in optB88-vdW and 0.16 (18%) in RPBE. On average rev-vdW-DF2 put the 7 from the gas 0.56 eV (77%) too low, the 5 splittings on the surface 0.29 eV (31%) too low and the 3 recombinations 0.28 eV (22%) too high. In rev-vdW-DF2, 29 differences between them of over 0.2 eV (0.87 on average) were 58% off, and 86% had the right sign. So rev-vdW-DF2 missed our pass mark (0.2 eV and 25%, with differences under 50% off and 85% right in sign). RPBE met it. Trends between faces are barely tested. No measured case had a halogen, a precursor or a large ligand, or was on Mo or a silicide.", "That check is of clean faces. Among spectators only two values were checked, water's binding among O on Ru and CO's barrier to burning among O on Rh (with 0.44 of a layer, against the measured 0.5), and the mean absolute error was 0.18 eV (20% of the mean size) in rev-vdW-DF2, 0.33 (37%) in r²SCAN+rVV10, 0.18 (21%) in optB88-vdW and 0.27 (30%) in RPBE. These are too few for a pass.", "A lower arrangement may exist. A fragment that is no step's reactant has seldom had such a start.", "Of 161 random states and tops on covered faces, a search twice as long from another seed found one lower by over 0.1 eV for 29 (18%), by 1.12 eV at most, and only a higher one for 25. It found one for 1 of the 2 that had none.", "In 14 random cases with no spin in the narrower cells, VASP's r²SCAN+rVV10 gave the saddles' heights over their two ends within 0.008 eV of this program's on average (1.0% of their mean size), and 0.04 eV at worst."], "outcome": "The top is a saddle that was converged on DFT's forces, with a negative curvature along its mode. DFT relaxations from its two sides gave the structures before and after it. Those could stop at 0.05 eV/Å, so either may be a shelf and no true minimum.", "top_above_the_reactants_eV": {"covered": {"rev-vdW-DF2": 0.5, "r²SCAN+rVV10": 0.5, "optB88-vdW": 0.55, "RPBE": 0.6, "range": "0.10 eV, 19% of their mean size (0.05 eV without RPBE)"}, "clean": {"rev-vdW-DF2": 0.58, "r²SCAN+rVV10": 0.59, "optB88-vdW": 0.63, "RPBE": 0.69}}, "top_above_the_free_molecule_eV": {"covered": {"rev-vdW-DF2": -1.05, "r²SCAN+rVV10": -1.16, "optB88-vdW": -0.98, "RPBE": -0.1, "range": "1.06 eV, 129% of their mean size (0.18 eV without RPBE)", "signs": "agree"}, "clean": {"rev-vdW-DF2": -1.15, "r²SCAN+rVV10": -1.29, "optB88-vdW": -1.09, "RPBE": -0.22}}, "top_above_the_products_eV": {"covered": {"rev-vdW-DF2": 1.79, "r²SCAN+rVV10": 1.9, "optB88-vdW": 1.83, "RPBE": 1.77, "range": "0.13 eV, 7% of their mean size (0.11 eV without RPBE)"}, "clean": {"rev-vdW-DF2": 1.83, "r²SCAN+rVV10": 1.93, "optB88-vdW": 1.87, "RPBE": 1.81}}, "reaction_energy_eV": {"covered": {"rev-vdW-DF2": -1.29, "r²SCAN+rVV10": -1.4, "optB88-vdW": -1.28, "RPBE": -1.17, "range": "0.23 eV, 18% of their mean size (0.12 eV without RPBE)", "signs": "agree"}, "clean": {"rev-vdW-DF2": -1.25, "r²SCAN+rVV10": -1.34, "optB88-vdW": -1.24, "RPBE": -1.12}}, "rise_of_the_top_from_the_clean_face_eV": {"rev-vdW-DF2": 0.11, "r²SCAN+rVV10": 0.13, "optB88-vdW": 0.11, "RPBE": 0.12, "range": "0.02 eV, 17% of their mean size (0.02 eV without RPBE)", "signs": "agree"}, "rates": {"about": "By transition-state theory, at kT/h over the highest in free energy of the top and the two sides, with no tunnelling, diffusion or count of equivalent paths. Where two fragments meet, a constant is per site, and is to be multiplied by both coverages. The adsorbate's atoms vibrate harmonically on a rigid slab, with imaginary modes and those under 50 cm⁻¹ raised to that, which understates the entropy of what is loosely bound. They leave out the layer's own vibrations and the entropy of its arrangements.", "°C": [200, 300, 400], "forward": {"rev-vdW-DF2_zero_point_change_to_the_top_eV": -0.17, "rev-vdW-DF2_prefactor_over_the_top_at_300_°C_per_s": "4.3e+12", "log10_rate_constant_per_s": {"rev-vdW-DF2": [9.1, 9.8, 10.2], "r²SCAN+rVV10": [9.1, 9.7, 10.2], "optB88-vdW": [8.6, 9.4, 9.9], "RPBE": [8.1, 8.9, 9.5], "range": [1.0, 0.9, 0.7], "range_without_RPBE": [0.5, 0.4, 0.3]}}, "backward": {"rev-vdW-DF2_zero_point_change_to_the_top_eV": -0.03, "rev-vdW-DF2_prefactor_over_the_top_at_300_°C_per_s": "1.6e+13", "log10_rate_constant_per_s": {"rev-vdW-DF2": [-5.7, -2.3, 0.0], "r²SCAN+rVV10": [-6.8, -3.3, -0.8], "optB88-vdW": [-6.1, -2.7, -0.3], "RPBE": [-5.4, -2.1, 0.2], "range": [1.4, 1.2, 1.0], "range_without_RPBE": [1.1, 1.0, 0.8]}}, "from_the_gas": {"about": "Of an ideal gas that is trapped at every collision, and then either leaves or takes this step, on 15 sites a nm². It assumes a free way to where the path begins, which may be a ready hole in the layer, so the real chance may be orders of magnitude lower.", "collisions_per_site_and_s_at_10_Pa": [14000.0, 13000.0, 12000.0], "log10_chance_per_collision_if_the_way_in_is_free": {"rev-vdW-DF2": [0.0, 0.0, 0.0], "r²SCAN+rVV10": [0.0, 0.0, 0.0], "optB88-vdW": [0.0, 0.0, 0.0], "RPBE": [-2.3, -2.6, -2.8], "range": [2.3, 2.6, 2.8], "range_without_RPBE": [0.0, 0.0, 0.0]}}}, "in_rev-vdW-DF2": {"apart": {"N2H4*": "N to 1 Mo (×2)", "H*": "H to 3 Mo", "NH2NH*": "N to 2 Mo; N to 1 Mo"}, "along_the_path": {"before": {"eV_against_the_top_on_the_structures_mesh": -0.52, "parting_N1–H3_Å": 1.03, "bonded": "N to 1 Mo (×2)"}, "top": {"eV_against_the_top_on_the_structures_mesh": 0.0, "parting_N1–H3_Å": 1.3, "bonded": "N to 2 Mo; H to 1 Mo; N to 1 Mo"}, "after": {"eV_against_the_top_on_the_structures_mesh": -1.84, "parting_N1–H3_Å": 2.91, "bonded": "N to 2 Mo; H to 3 Mo; N to 1 Mo"}}, "at_the_top": {"bonds_to_the_slab_Å": {"N1–Mo(s)": [2.25, 2.46], "H3–Mo(s)": [1.91], "N4–Mo(s)": [2.28]}, "own_bonds_Å": {"N1–H2": 1.03, "N1–H3": 1.3, "N1–N4": 1.47, "N4–H5": 1.03, "N4–H6": 1.03}, "bader_charge_e": -0.34, "bader_charges_e": {"N1": -0.74, "H2": 0.36, "H3": 0.05, "N4": -0.75, "H5": 0.36, "H6": 0.38}, "work_function_eV": {"the_layer_alone": 3.9, "with_it": 3.49}, "wavenumbers_cm-1": "1206i 142 189 251 331 419 536 740 834 958 1019 1192 1254 1514 1548 3216 3245 3357", "to_the_nearest_spectators_Å": ["H2–H(l) 3.46", "H2–H(l) 3.76"], "structure_Å": "N1 0.00 0.00 1.77; H2 -0.05 0.58 2.62; H3 1.25 -0.32 1.60; N4 -0.38 -1.39 2.04; H5 0.29 -1.85 2.69; H6 -1.33 -1.40 2.43; Mo(s) -1.19 0.57 -0.05; Mo(s) 1.53 0.47 -0.11; Mo(s) -0.28 -2.13 -0.11; H(l) -2.72 2.80 2.55; H(l) 0.85 4.23 2.53"}}, "notes": ["Some of the clean face's values are from a cell of another width."], "doubts": ["The barrier to getting through the layer from the gas has no estimate here, and may be what limits this step."], "run_times": ["a search for a fragment's layers with the learned potential PET-MAD (226 atoms): 3,383 s on 16 vCPUs (AMD EPYC).", "anneals by molecular dynamics, and relaxations with a learned potential, and not DFT (136 atoms): 85 s on one shared H100.", "relaxations with a learned potential, and not DFT (136 atoms): 2 s on one shared H100.", "rev-vdW-DF2 relaxation of a slab in our DFT code, 4 runs (136 atoms): 460 to 673 s each on 16 vCPUs (AMD EPYC).", "a run of our DFT code that needed more memory (136 atoms): 284 s on 16 vCPUs (AMD EPYC).", "rev-vdW-DF2 single point on a slab in our DFT code, with a search for lower electronic states (136 atoms): 433 s on 32 vCPUs (Intel Xeon).", "a search for a fragment's poses with the learned potential PET-MAD (106 atoms): 119 s on 16 vCPUs (AMD EPYC).", "a search for a step's saddles with the learned potential PET-MAD, 2 runs (106 to 142 atoms): 512 to 1,550 s each on 16 vCPUs (AMD EPYC).", "a search for a fragment's poses among spectators with the learned potential PET-MAD (142 atoms): 391 s on 16 vCPUs (AMD EPYC).", "rev-vdW-DF2 search for a saddle and its ends in our DFT code, with the learned potential PET-MAD choosing the steps (142 atoms): 6,738 s on 16 vCPUs (Intel Xeon).", "rev-vdW-DF2 single point on a slab in our DFT code, with a search for lower electronic states, 3 runs (136 to 142 atoms): 87 to 907 s each on 16 vCPUs (AMD EPYC, Intel Xeon).", "r²SCAN+rVV10 single point on a slab in our DFT code, with a search for lower electronic states, 2 runs (136 to 142 atoms): 457 to 894 s each on 16 vCPUs (AMD EPYC, Intel Xeon).", "optB88-vdW single point on a slab in our DFT code, with a search for lower electronic states, 2 runs (136 to 142 atoms): 118 to 271 s each on 16 vCPUs (AMD EPYC, Intel Xeon).", "RPBE single point on a slab in our DFT code, with a search for lower electronic states, 2 runs (136 to 142 atoms): 74 to 111 s each on 16 vCPUs (AMD EPYC).", "rev-vdW-DF2 force constants of an adsorbate by finite differences in our DFT code (142 atoms): 2,516 s on 16 vCPUs (Intel Xeon)."]}